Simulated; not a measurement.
{"property": "how strain changes a hop's barrier", "host": "rock-salt ZrN", "formula": "ZrN", "defect": "an interstitial C", "symbol": "C_i", "method": "Plane-wave PAW DFT, in a supercell of 128 sites with 4×4×4 k-points, Methfessel–Paxton smearing of 0.2 eV and the defect's own symmetry, at 0 K and without vibrations, dispersion or spin–orbit coupling. The starts are the lowest form and the highest saddle of the lowest path for long-range travel that a search with elastic bands had found in r²SCAN, without strain and with an older build. PBEsol relaxed the atoms to 0.005 eV/Å without strain, and to 0.01 at each strain of the series. The saddle, to twice those forces, came from a minimum-mode search on 2×2×2 k-points that tested its curvature and order once but not its ends, and was mostly followed by relaxations across that mode and our own Newton steps along it. r²SCAN and RPBE each moved the atoms again, without strain. Each method has its own lattice and elastic constants, and its cutoff's middle is 510 eV in PBEsol, 570 eV in r²SCAN and 510 eV in RPBE. Each relaxed cell was searched for lower electronic states of that symmetry. A strained one starts from the unstrained structure and magnetic order, so another form may come lower under strain. Dipoles come from the stress less the perfect supercell's, averaged over the defect's own symmetry.", "known_error": "This kind missed its check against measurements. The main methods missed five measured migration volumes, all small and four of them in metals, by 93% of their mean size on average, and one in its sign. PBEsol came within 15% on average of ten activation volumes of diffusion in Cu, Ag, Au and Al, but those are mostly the vacancy's formation. Five interstitials' anisotropies at rest in bcc metals came within 4% on average, though four were measured only as one range. No compound or saddle's anisotropy was checked. The k-mesh suits the barrier and the migration volume, in which its error mostly cancels, but is coarse for each state's own relaxation volume and dipole. ", "definitions": "Strain and stress are positive in tension. The conventional cell's a lies along x and its b in the plane of x and y, and tensors are listed as xx, yy, zz, yz, xz and xy. The elastic dipole is minus the formation energy's slope in the strain, with the atoms' chemical potentials fixed. The relaxation volume is that energy's slope in the pressure, where 1 Å³ is 6.24 meV/GPa. It's the crystal's change of volume at a fixed number of sites. An atom's listed neighbours are only its nearest, and may leave out bonds that are over about a tenth longer. The barrier is the saddle's energy over the lowest form's, which needn't lie beside it, and leaves out the defect's formation. The migration dipole is the saddle's less the mean over the lowest form's orientations, and a positive migration volume means that pressure raises the barrier. Under biaxial strain the crystal is a film on the named plane with a free face, and under uniaxial stress a bar along the named direction with free sides, both by linear elasticity.", "notes": [], "host_crystal": {"space_group": "Fm-3m", "a_b_c_Å": {"PBEsol": [4.552, 4.552, 4.552], "r²SCAN": [4.586, 4.586, 4.586], "RPBE": [4.619, 4.619, 4.619]}, "volume_per_atom_Å3": {"PBEsol": 11.79, "r²SCAN": 12.06, "RPBE": 12.32}, "bulk_modulus_GPa": {"PBEsol": 269, "r²SCAN": 262, "RPBE": 237}, "elastic_constants_in_PBEsol_GPa": {"C11": 582, "C12": 112, "C44": 124}}, "lowest_form": {"structure_in_PBEsol": {"point_group_within_0.04_Å": "3m", "in_words": "One C has 1 N at 1.42 Å and 3 Zr at 2.31 Å, and lies on a site of N, which in the perfect crystal has 6 neighbours at a mean 2.28 Å. One N lies between the sites, with 1 C at 1.42 Å, 3 Zr at 2.03 Å and 1 Zr at 2.30 Å.", "nearest_atoms_Å": ["N 0.41 0.41 0.41", "C -0.41 -0.41 -0.41", "Zr -0.50 1.98 -0.50", "Zr -0.50 -0.50 1.98", "Zr 1.98 -0.50 -0.50", "Zr 1.74 1.74 1.74", "Zr -0.43 -0.43 -2.72", "Zr -2.72 -0.43 -0.43", "Zr -0.43 -2.72 -0.43"]}, "Bader_charges_and_volumes_in_PBEsol": "C -1.08 e and 10.8 Å³; N -1.38 e and 7.9 Å³; the perfect host's N -1.87 e and 12.0 Å³; the perfect host's Zr +1.87 e and 11.6 Å³", "elastic_dipole_eV": {"PBEsol": [18.0, 18.0, 18.0, -4.0, -4.0, -4.0], "r²SCAN": [18.4, 18.4, 18.4, -3.7, -3.7, -3.7], "RPBE": [17.3, 17.3, 17.3, -3.5, -3.5, -3.5]}, "relaxation_volume_Å3": {"PBEsol": 10.7, "r²SCAN": 11.2, "RPBE": 11.7}}, "saddle": {"structure_in_PBEsol": {"point_group_within_0.04_Å": "3m", "in_words": "One C lies between the sites, with 1 N at 1.90 Å and 4 Zr at 2.02 to 2.15 Å.", "nearest_atoms_Å": ["C 0.00 0.00 0.00", "N 1.10 1.10 -1.10", "Zr -1.36 1.06 -1.06", "Zr 1.06 -1.36 -1.06", "Zr 1.06 1.06 1.36", "Zr -1.24 -1.24 1.24"]}, "Bader_charges_and_volumes_in_PBEsol": "C -1.08 e and 8.3 Å³", "elastic_dipole_eV": {"PBEsol": [18.7, 18.7, 18.7, 1.5, 1.5, -1.5], "r²SCAN": [19.8, 19.8, 19.8, 1.5, 1.5, -1.5], "RPBE": [18.6, 18.6, 18.6, 1.4, 1.4, -1.4]}, "relaxation_volume_Å3": {"PBEsol": 11.2, "r²SCAN": 12.1, "RPBE": 12.6}}, "hop": {"largest_moves_between_its_ends": "C by (1.1, 1.1, -1.1) Å and N by (0.6, 0.6, -0.7) Å", "barrier_eV": {"PBEsol": 2.16, "r²SCAN": 2.17, "RPBE": 2.05}, "migration_dipole_eV": {"PBEsol": [0.8, 0.8, 0.8, 1.5, 1.5, -1.5], "r²SCAN": [1.3, 1.3, 1.3, 1.5, 1.5, -1.5], "RPBE": [1.3, 1.3, 1.3, 1.4, 1.4, -1.4]}, "migration_volume_Å3": {"PBEsol": 0.5, "r²SCAN": 0.8, "RPBE": 0.9}, "slopes_of_the_barrier": {"meV_per_%_of_biaxial_strain": {"(0 0 1)": {"PBEsol": -12, "r²SCAN": -21, "RPBE": -20}}, "meV_per_%_of_strain_under_uniaxial_stress": {"[1 0 0]": {"PBEsol": -5, "r²SCAN": -9, "RPBE": -8}}}, "classical_rates_with_an_assumed_prefactor_of_1e13_per_s": {"at_400_°C": {"log10_of_hops_per_s": {"PBEsol": -3.2, "r²SCAN": -3.3, "RPBE": -2.4}, "factor_at_1_GPa_of_pressure": {"PBEsol": 0.95, "r²SCAN": 0.92, "RPBE": 0.91}, "range_of_the_methods_in_decades": 0.9}}}, "agreement_of_the_methods": "Each of the defect's volumes and slopes has 3 methods. Of the 5 that aren't close to zero, they agree on every sign, and their range is a median 41% of the largest size.", "series_in_PBEsol": {"hydrostatic_pressure": {"volume_change_%": [-1.5, 0.0, 1.5], "pressure_GPa": [4.17, 0.0, -3.89], "lowest_form": {"mean_distance_from_C_to_its_1_nearest_N_Å": [1.413, 1.417, 1.421]}, "saddle": {"mean_distance_from_C_to_its_1_nearest_N_Å": [1.898, 1.899, 1.9]}, "barrier_eV": [2.175, 2.165, 2.152]}, "biaxial_strain_on_(0 0 1)": {"strain_%": [-2.0, -1.0, 0.0, 1.0, 2.0], "stress_GPa": [-14.84, -6.95, 0.0, 6.1, 11.43], "volume_change_per_unit_strain": 1.61, "lowest_form": {"mean_distance_from_C_to_its_1_nearest_N_Å": [1.41, 1.413, 1.417, 1.421, 1.424]}, "saddle": {"mean_distance_from_C_to_its_1_nearest_N_Å": [1.902, 1.9, 1.899, 1.902, 1.905]}, "barrier_eV": [2.198, 2.179, 2.165, 2.153, 2.139]}, "uniaxial_stress_along_[1 0 0]": {"strain_%": [-1.0, 0.0, 1.0], "stress_GPa": [-5.77, 0.0, 5.15], "volume_change_per_unit_strain": 0.68, "lowest_form": {"mean_distance_from_C_to_its_1_nearest_N_Å": [1.415, 1.417, 1.419]}, "saddle": {"mean_distance_from_C_to_its_1_nearest_N_Å": [1.9, 1.899, 1.901]}, "barrier_eV": [2.171, 2.165, 2.161]}}, "run_times": ["PBEsol relaxation and search for lower states of the perfect supercell, in the DFT code (128 atoms): 78 s on 32 vCPUs (AMD EPYC).", "PBEsol relaxation and search for lower states, in the DFT code (129 atoms): 574 s on 32 vCPUs (AMD EPYC).", "PBEsol relaxations and searches for lower states under strain of the perfect supercell, in the DFT code, 3 runs (128 atoms): 150 to 630 s each on 32 vCPUs (AMD EPYC, Intel Xeon).", "PBEsol relaxations and searches for lower states under strain, in the DFT code, 3 runs (129 atoms): 702 to 3,185 s each on 32 vCPUs (AMD EPYC, Intel Xeon).", "PBEsol saddle search, in the DFT code (129 atoms): 1,225 s on 32 vCPUs (Intel Xeon).", "PBEsol saddle search and search for lower states, in the DFT code (129 atoms): 408 s on 32 vCPUs (AMD EPYC).", "PBEsol saddle searches and searches for lower states under strain, in the DFT code, 3 runs (129 atoms): 1,138 to 2,664 s each on 32 vCPUs (AMD EPYC, Intel Xeon).", "r²SCAN relaxation and search for lower states of the perfect supercell, in the DFT code (128 atoms): 92 s on 32 vCPUs (AMD EPYC).", "r²SCAN relaxation and search for lower states, in the DFT code (129 atoms): 576 s on 32 vCPUs (AMD EPYC).", "r²SCAN saddle search and search for lower states, in the DFT code (129 atoms): 2,168 s on 32 vCPUs (Intel Xeon).", "RPBE relaxation and search for lower states of the perfect supercell, in the DFT code (128 atoms): 78 s on 32 vCPUs (Intel Xeon).", "RPBE relaxation and search for lower states, in the DFT code (129 atoms): 517 s on 32 vCPUs (Intel Xeon).", "RPBE saddle search and search for lower states, in the DFT code (129 atoms): 753 s on 32 vCPUs (Intel Xeon)."]}